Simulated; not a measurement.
{"formula": "La8Au2In", "space_group": "C2/m", "property": "Mössbauer parameters", "of": {"nucleus": "197Au"}, "method": {"name": "r²SCAN", "program": "dft", "known_error": "Those of linear gold(I) were 11 to 38% too small, and those of square-planar gold(III) up to 1.9 mm/s off, most of all where the measured one is near zero."}, "notes": ["Spin–orbit coupling is left out, which can move the gradients at and beside Au and In. In our tests it moved some heavy elements' by next to nothing, and Bi's in Bi₂Se₃ by over half.", "The line was fitted to shifts from −1.47 to +2.45 mm/s, so one outside that range may be further off."], "values": {"sites": {"Au": {"isomer_shift_mm_per_s": null, "quadrupole_splitting_mm_per_s": -1.52, "Vzz_1e21_V_per_m2": -13.0, "asymmetry": 0.8, "Vzz_axis": "along b"}}}, "structure": {"cell": {"a": 18.339, "b": 5.113, "c": 8.262, "beta": 114.21}, "sites": [["La", "4i", 0.0875, 0, 0.4573], ["La", "4i", 0.1792, 0, 0.9744], ["La", "4i", 0.3148, 0, 0.7082], ["La", "4i", 0.4581, 0, 0.2388], ["Au", "4i", 0.3103, 0, 0.3399], ["In", "2a", 0, 0, 0]], "relaxed_in": "r²SCAN", "starting_structure": "a calculated one from the Alexandria database"}, "ground_state": {"method": "r²SCAN", "program": "dft", "energy_above_hull_meV_per_atom": 28, "magnetic_order": "none"}, "notes_on_the_results": {"notes": ["The parameters are for atoms at rest. Velocities are for the γ ray of 77.3 keV. The splitting has the sign of eQVzz, for the ground level's tabulated quadrupole moment Q of +547 mb (Stone, IAEA, INDC(NDS)-0833, 2021).", "At Au the isomer shift comes out as +6.67 mm/s.", "By Löwdin's projections in the DFT code, Au's d orbitals hold 9.50 electrons, and dxy + dx²−y² − (dxz + dyz)/2 − dz² is −0.01, with z along the axis of Vzz. These counts move charge from anions to cations, so they compare only between sites with like neighbours, and to about 0.03 electron. A positive imbalance makes Vzz more positive, but uneven p orbitals, which aren't counted, often outweigh it.", "The isomer shift is against a source in Pt, from the density at the nucleus by a straight line that is fitted to the measured shifts of 12 sites. It misses those by nearly a fifth of their range, so the shift isn't given as a value."]}, "run_times": {"this_property": ["r²SCAN single point with electric field gradients (11 atoms, 640 k-points): 4.5 min on 4 vCPUs (Intel Xeon).", "r²SCAN single point with electric field gradients on a coarser k-mesh as a check (11 atoms, 240 k-points): 69 s on 4 vCPUs (Intel Xeon).", "r²SCAN single point (11 atoms, 240 k-points): 26 s on 16 vCPUs (AMD EPYC).", "Together these used 30 vCPU-minutes."]}}